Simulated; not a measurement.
{"material": "amorphous Si₀.₈Ga₀.₂O₁.₉ on GaN", "family": "amorphous insulators on GaN and silicon carbide", "design": {"channel": "GaN", "host": "Si", "guest": "Ga", "share": 0.2, "nitrogen": 0}, "what": "one cell of amorphous Si₀.₈Ga₀.₂O₁.₉", "formula": "Ga8O76Si32", "method": "Quenched from the melt with the learned potential PET-MAD, which also gave the vibrations, and relaxed with its cell in r²SCAN (our DFT code). The gap with vibrations is from one snapshot, so its difference from the gap at rest is noisy. A gap is at Γ. It passes over one filled level for every 20 anions, and up to as many empty ones that are spread over fewer than ten atoms. The optical permittivity is from r²SCAN in VASP.", "check_against_measurements": {"summary": "Barriers for holes were compared with 18 photoemission values from three groups, mostly of simple oxides on GaN. A change of insulator within one group's values was 0.63 eV off, against 1.03 eV for predicting no change, but among the metal oxides alone it was hardly better than predicting no change. Barriers for electrons failed the same check (1.6 eV off, no better than no change), and oxynitrides, the interface's own dipole and the other properties are unchecked.", "properties": {"barrier for holes": {"bar": "missed, with an error in a change of 0.63 eV, where 0.5 was allowed and predicting no change gives 1.03", "least_change_taken_as_resolved": "0.65 eV"}}, "failed": {"barrier for electrons": "an error in a change of 1.63 eV, against a bar of 0.50 and 1.60 for predicting no change"}}, "known_limit": "Against 12 measured cases on GaN and SiC, ten of this method's conduction edges were within about 0.8 eV, as often high as low. MgO's was about 3 eV too low, and that of an oxide of Al and Ti 1.5 eV too high. So a change in the barrier for electrons between insulators was no better than predicting none.", "caveats": ["By our own rule, a cell is partly crystallised if its cations' strongest Bragg peak is over half a perfect crystal's. Glassy ones have 0.15 to 0.4 of it, and some lie between.", "The hybrid's gaps of these glasses can miss those of real films by about 2 eV either way. Silica's is 9.9 eV against a measured 8.9 (Afanas'ev and Stesmans, 2000), and MgO's barriers on GaN are 2.3 eV for holes and 0.1 for electrons, against a measured 1.2 and 2.8 (Supardan and colleagues, 2019)."], "quench_ps": 13.8, "partly_crystallised": false, "density_g_cm3": 2.458, "optical_permittivity_zz": 2.197, "gap_ev": {"r2scan": 4.584, "hse06": 5.797, "dielectric_dependent_pbe0": 8.763, "dielectric_dependent_pbe0_with_vibrations": 8.336}, "cations": {"Ga": {"anions_around": 3.75, "median_bond_angstrom": 1.816}, "Si": {"anions_around": 4.0, "median_bond_angstrom": 1.619}}, "largest_force_left_ev_angstrom": 0.023, "structure_from_learned_potential": {"lattice_angstrom": [[12.221, 0.0, 0.0], [0.0, 12.221, 0.0], [0.0, 0.0, 12.221]], "sites_fractional": [["O", 0.719, 0.6793, 0.9332], ["O", 0.0761, 0.722, 0.027], ["O", 0.714, 0.941, 0.5665], ["O", 0.5171, 0.2623, 0.3415], ["Si", 0.1486, 0.9006, 0.8402], ["Si", 0.0273, 0.8155, 0.5227], ["Ga", 0.9484, 0.4674, 0.0737], ["Si", 0.3159, 0.7399, 0.4097], ["O", 0.4866, 0.1307, 0.1759], ["O", 0.0628, 0.4023, 0.0127], ["O", 0.2629, 0.1829, 0.8395], ["Si", 0.8135, 0.8817, 0.0705], ["O", 0.5675, 0.7765, 0.6335], ["O", 0.2634, 0.4722, 0.0161], ["Ga", 0.1027, 0.5938, 0.4812], ["Si", 0.067, 0.8516, 0.0591], ["Ga", 0.2622, 0.7978, 0.6079], ["O", 0.3603, 0.3214, 0.1535], ["O", 0.0078, 0.6884, 0.55], ["Si", 0.7417, 0.6295, 0.4561], ["O", 0.0519, 0.8286, 0.391], ["Si", 0.9324, 0.5236, 0.3318], ["O", 0.7521, 0.7421, 0.524], ["Si", 0.6615, 0.2955, 0.615], ["O", 0.3632, 0.7725, 0.9794], ["O", 0.4158, 0.6708, 0.3579], ["Si", 0.29, 0.0632, 0.3499], ["O", 0.4734, 0.4831, 0.0723], ["O", 0.633, 0.3421, 0.1296], ["O", 0.866, 0.0893, 0.4837], ["O", 0.941, 0.8846, 0.0378], ["O", 0.908, 0.4765, 0.21], ["O", 0.7384, 0.9094, 0.9664], ["Si", 0.9825, 0.3956, 0.5358], ["O", 0.575, 0.3442, 0.5309], ["O", 0.7403, 0.5368, 0.5514], ["O", 0.336, 0.1392, 0.0352], ["O", 0.0585, 0.9772, 0.7858], ["O", 0.7173, 0.1435, 0.2679], ["Si", 0.1434, 0.8681, 0.3064], ["Si", 0.7278, 0.0122, 0.2653], ["Si", 0.8223, 0.9648, 0.4898], ["O", 0.6038, 0.9624, 0.2567], ["Si", 0.4911, 0.671, 0.662], ["O", 0.3548, 0.8331, 0.4961], ["O", 0.1198, 0.771, 0.8196], ["O", 0.4776, 0.4682, 0.3847], ["O", 0.778, 0.7591, 0.1197], ["Si", 0.4932, 0.2142, 0.7337], ["O", 0.1442, 0.9186, 0.9731], ["Si", 0.3202, 0.2146, 0.5594], ["Si", 0.7904, 0.4884, 0.6621], ["Si", 0.3664, 0.1961, 0.9189], ["O", 0.47, 0.601, 0.5531], ["O", 0.4771, 0.3453, 0.7457], ["O", 0.1831, 0.9884, 0.3438], ["O", 0.5343, 0.5935, 0.7589], ["O", 0.9845, 0.2619, 0.5457], ["Si", 0.4778, 0.8232, 0.0218], ["Ga", 0.3747, 0.8126, 0.8364], ["O", 0.0518, 0.5775, 0.3409], ["Si", 0.3713, 0.404, 0.0486], ["O", 0.8759, 0.131, 0.6898], ["Si", 0.1579, 0.4532, 0.9356], ["O", 0.1305, 0.8608, 0.5957], ["O", 0.366, 0.3173, 0.4895], ["O", 0.4707, 0.1504, 0.8494], ["O", 0.7958, 0.9767, 0.1584], ["Si", 0.8273, 0.6061, 0.8851], ["O", 0.9203, 0.4246, 0.4214], ["O", 0.623, 0.6271, 0.3971], ["O", 0.5667, 0.7412, 0.0738], ["Si", 0.1855, 0.2653, 0.7694], ["Si", 0.4834, 0.3463, 0.4348], ["O", 0.8542, 0.5124, 0.9714], ["O", 0.9204, 0.8921, 0.5412], ["Ga", 0.9998, 0.1029, 0.7566], ["O", 0.4586, 0.9249, 0.1047], ["O", 0.0995, 0.8747, 0.1828], ["O", 0.2369, 0.6678, 0.4958], ["O", 0.3726, 0.73, 0.707], ["Si", 0.4989, 0.5916, 0.4229], ["Ga", 0.6108, 0.2378, 0.2313], ["Si", 0.6841, 0.6809, 0.0686], ["Ga", 0.5666, 0.4517, 0.7973], ["Si", 0.0606, 0.6847, 0.8998], ["Si", 0.6036, 0.4504, 0.0602], ["O", 0.5256, 0.8504, 0.8918], ["O", 0.2917, 0.1196, 0.4698], ["O", 0.2222, 0.2545, 0.641], ["O", 0.7887, 0.5686, 0.7656], ["Si", 0.4863, 0.9967, 0.2136], ["O", 0.7711, 0.2646, 0.5529], ["O", 0.0612, 0.2291, 0.7861], ["Si", 0.3622, 0.1898, 0.1558], ["O", 0.3966, 0.322, 0.9478], ["O", 0.2721, 0.9092, 0.7876], ["O", 0.6182, 0.1964, 0.6908], ["O", 0.931, 0.6858, 0.8715], ["O", 0.3969, 0.9908, 0.3109], ["Ga", 0.6773, 0.826, 0.8644], ["O", 0.1161, 0.5677, 0.8846], ["O", 0.8342, 0.6103, 0.3653], ["O", 0.2464, 0.7844, 0.3069], ["O", 0.1946, 0.3838, 0.8287], ["Si", 0.8773, 0.187, 0.5699], ["O", 0.4143, 0.1655, 0.6393], ["O", 0.7859, 0.946, 0.3641], ["Si", 0.6941, 0.8186, 0.6156], ["O", 0.7443, 0.8133, 0.7374], ["O", 0.6711, 0.5574, 0.1094], ["O", 0.6272, 0.4398, 0.9306], ["O", 0.9069, 0.4348, 0.6415], ["O", 0.6931, 0.399, 0.7005], ["O", 0.0975, 0.4576, 0.5429], ["O", 0.281, 0.1538, 0.2518]]}, "structure_after_r2scan": {"lattice_angstrom": [[12.288, 0.117, 0.107], [0.117, 12.211, 0.083], [0.107, 0.083, 12.034]], "sites_fractional": [["O", 0.7194, 0.6776, 0.932], ["O", 0.0747, 0.7259, 0.0303], ["O", 0.7115, 0.9422, 0.5675], ["O", 0.518, 0.2592, 0.345], ["Si", 0.1481, 0.907, 0.8393], ["Si", 0.026, 0.81, 0.5265], ["Ga", 0.9519, 0.4649, 0.0686], ["Si", 0.314, 0.7371, 0.4006], ["O", 0.4867, 0.13, 0.1793], ["O", 0.0682, 0.4004, 0.0091], ["O", 0.2654, 0.1881, 0.8454], ["Si", 0.8087, 0.879, 0.0676], ["O", 0.5623, 0.78, 0.6315], ["O", 0.2646, 0.4751, 0.018], ["Ga", 0.1039, 0.5889, 0.4785], ["Si", 0.0614, 0.8559, 0.06], ["Ga", 0.26, 0.7889, 0.6027], ["O", 0.3602, 0.3232, 0.1604], ["O", 0.0088, 0.682, 0.5523], ["Si", 0.7399, 0.6292, 0.45], ["O", 0.0518, 0.8267, 0.3932], ["Si", 0.935, 0.5247, 0.3286], ["O", 0.7441, 0.7434, 0.5149], ["Si", 0.6636, 0.2969, 0.6144], ["O", 0.362, 0.7756, 0.9831], ["O", 0.4167, 0.6705, 0.3479], ["Si", 0.2895, 0.0594, 0.3562], ["O", 0.4725, 0.4846, 0.0756], ["O", 0.6317, 0.3397, 0.129], ["O", 0.8681, 0.0854, 0.4881], ["O", 0.9357, 0.8841, 0.0336], ["O", 0.9123, 0.4772, 0.2066], ["O", 0.733, 0.9069, 0.9634], ["Si", 0.9848, 0.3915, 0.5339], ["O", 0.5764, 0.3477, 0.531], ["O", 0.7425, 0.5372, 0.5485], ["O", 0.3348, 0.1419, 0.0419], ["O", 0.0634, 0.9878, 0.7799], ["O", 0.7168, 0.1405, 0.2699], ["Si", 0.141, 0.8699, 0.3062], ["Si", 0.7268, 0.0093, 0.2671], ["Si", 0.8229, 0.9623, 0.4928], ["O", 0.6035, 0.9607, 0.2631], ["Si", 0.4891, 0.6729, 0.6594], ["O", 0.3492, 0.8297, 0.4878], ["O", 0.1175, 0.7782, 0.8204], ["O", 0.4758, 0.4677, 0.3827], ["O", 0.775, 0.7563, 0.1195], ["Si", 0.4965, 0.2142, 0.7361], ["O", 0.1384, 0.9245, 0.9737], ["Si", 0.3234, 0.2114, 0.5631], ["Si", 0.7919, 0.4874, 0.6605], ["Si", 0.3683, 0.1987, 0.9239], ["O", 0.4702, 0.6052, 0.5485], ["O", 0.4789, 0.3455, 0.7465], ["O", 0.1829, 0.9867, 0.3489], ["O", 0.5336, 0.594, 0.7567], ["O", 0.9862, 0.2574, 0.5424], ["Si", 0.4766, 0.8232, 0.0223], ["Ga", 0.3728, 0.8148, 0.8365], ["O", 0.0529, 0.5776, 0.3371], ["Si", 0.372, 0.4064, 0.0533], ["O", 0.8774, 0.1383, 0.6958], ["Si", 0.163, 0.4575, 0.9347], ["O", 0.1286, 0.8529, 0.5982], ["O", 0.3678, 0.3151, 0.4921], ["O", 0.4734, 0.1507, 0.8547], ["O", 0.7901, 0.9743, 0.1553], ["Si", 0.8295, 0.6069, 0.8825], ["O", 0.9229, 0.4247, 0.4196], ["O", 0.6235, 0.6223, 0.3892], ["O", 0.5654, 0.7394, 0.0738], ["Si", 0.1884, 0.2703, 0.7728], ["Si", 0.484, 0.3462, 0.4362], ["O", 0.8562, 0.5099, 0.9681], ["O", 0.9175, 0.8856, 0.5467], ["Ga", 0.003, 0.1158, 0.7602], ["O", 0.462, 0.9258, 0.1057], ["O", 0.0902, 0.8836, 0.1847], ["O", 0.2372, 0.6625, 0.489], ["O", 0.3693, 0.7298, 0.7061], ["Si", 0.499, 0.5913, 0.4165], ["Ga", 0.6102, 0.2346, 0.2316], ["Si", 0.6831, 0.6785, 0.069], ["Ga", 0.5657, 0.4518, 0.7965], ["Si", 0.06, 0.69, 0.9016], ["Si", 0.6024, 0.4508, 0.0614], ["O", 0.5231, 0.8498, 0.8891], ["O", 0.2941, 0.1141, 0.4776], ["O", 0.2232, 0.2529, 0.6429], ["O", 0.7927, 0.5698, 0.7622], ["Si", 0.4875, 0.9952, 0.2163], ["O", 0.7729, 0.2653, 0.5492], ["O", 0.0637, 0.2393, 0.7938], ["Si", 0.3624, 0.1914, 0.1627], ["O", 0.3995, 0.3236, 0.9523], ["O", 0.2723, 0.9143, 0.7898], ["O", 0.6214, 0.1964, 0.6913], ["O", 0.9315, 0.6874, 0.8726], ["O", 0.3959, 0.9869, 0.3136], ["Ga", 0.6739, 0.8243, 0.8617], ["O", 0.1186, 0.5733, 0.886], ["O", 0.8357, 0.6121, 0.36], ["O", 0.2435, 0.7841, 0.298], ["O", 0.202, 0.3908, 0.8251], ["Si", 0.8783, 0.1862, 0.5699], ["O", 0.4183, 0.1641, 0.6435], ["O", 0.79, 0.9445, 0.365], ["Si", 0.6891, 0.8177, 0.6118], ["O", 0.7409, 0.8046, 0.7332], ["O", 0.6701, 0.5548, 0.1117], ["O", 0.6273, 0.4425, 0.9299], ["O", 0.9073, 0.4293, 0.6411], ["O", 0.6946, 0.3993, 0.7003], ["O", 0.0991, 0.451, 0.5405], ["O", 0.2814, 0.155, 0.2607]]}, "run_times": ["r²SCAN and HSE06 on the channel's crystal in our DFT code (4 atoms): 11 s on 16 vCPUs (Intel Xeon).", "melt, quench and vibrations of the glass with PET-MAD, 6 runs (116 atoms): 928 to 2,333 s each on 4 vCPUs (AMD EPYC, Intel Xeon).", "r²SCAN relaxation of the glass in our DFT code, 6 runs (116 atoms): 116 to 770 s each on 16 vCPUs (AMD EPYC, Intel Xeon).", "levels of the glass in our DFT code, once with HSE06 and twice with dielectric-dependent PBE0, 6 runs (116 atoms): 387 to 1,150 s each on 16 vCPUs (AMD EPYC, Intel Xeon).", "melt and quench of the insulator on the channel with PET-MAD, 10 runs (293 atoms): 918 to 1,964 s each on 16 vCPUs (AMD EPYC, Intel Xeon).", "r²SCAN relaxation of the stack in our DFT code, 10 runs (383 atoms): 296 to 545 s each on 16 vCPUs (AMD EPYC, Intel Xeon)."]}